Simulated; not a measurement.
{"fragment": "Ni(acac)2", "formula": "NiC10H14O4", "covered_by": "N(CH3)2*, 4 in the cell, or 2.6 a nm²", "abbreviations": {"acac": "acetylacetonate, C5H7O2"}, "face": "NiSi(111)", "about": "Part of a network of reactions for the thermal atomic layer deposition of NiSi on itself. The slab was cut from the crystal at rev-vdW-DF2's lattice (a = 5.156, b = 3.364, c = 5.600 Å), and is 8.2 Å thick, with its lowest 57% of atoms held and Ni and Si outermost. In rev-vdW-DF2 it had the lowest surface energy, by only 1 to 3%, of 39 endings of 9 low-index faces that aren't polar, each in its smallest cell, at chemical potentials midway between those of the film's equilibria with its two neighbouring solids. In rev-vdW-DF2's tests of this slab with Cl, CO and an adatom, a finer k-mesh than the energies' moved an energy of adsorption by up to 0.01 eV (0.8%), a wider cell (where the site was the same) by 0.009 eV (0.7%), and more held layers by 0.03 eV (2.3%), where the percentages are of those energies' mean size.", "method": "Plane-wave PAW DFT in our DFT code. rev-vdW-DF2 made the structures and vibrations, from starts that learned potentials proposed, and r²SCAN+rVV10, optB88-vdW and RPBE are single points on those structures. optB88-vdW is close kin to rev-vdW-DF2, so their agreement shows little. RPBE has no dispersion, so it binds large fragments too weakly, to the slab and to each other. A star marks what is adsorbed. Energies are electronic, with no zero-point energy unless they say so. PET-MAD ran with D3 dispersion. The slab is Ni56Si64, with its lowest 68 atoms held, in a cell of 1.54 nm² by 30 Å, with a dipole correction. Its k-mesh is 2×2 shifted for structures and 3×3 shifted for energies, which are extrapolated from a Gaussian smearing of 0.2 eV. Each energy had a search for lower electronic states. rev-vdW-DF2's also tested for a magnet, and the other methods have spin only where it found one. In a bond or a structure the slab's atoms are marked (s) and the layer's (l), and z is from the slab's highest atom under the layer alone. Atoms count as bonded within 1.22 times the sum of their covalent radii plus 0.1 Å, and hollows of different stacking aren't told apart. Wavenumbers are with the slab held still, so by the reduced mass the stretch of a bond to one of its atoms is too low, by up to about half where that atom is much the lighter. The layer is held still too, so the stretch of a heavy atom's bond to one of its light atoms can be several times too low. The layer's copies are spectators, and whatever the equation names is added to them. Every structure has that same count, which stay whole on the slab but are arranged anew, and its energy is taken against the layer alone, as its own search arranged it, which needn't be the lowest way. What is added can squeeze the spectators into the rest of a small cell, which can cost more than on a wide face at this coverage. Only a metal atom that is added, bare or in a complex, may bond to spectators, and not if one of its ligands is their like. Any other bond to one counts as another species, and so as another step. Whether such a layer would form, or last at a process's temperature, isn't tested here.", "the_layer_alone_in_rev-vdW-DF2": {"copies_by_their_bonds": {"N to 1 Si": 4}}, "known_errors": ["Against 9 binding energies of H, O and small molecules on Ru, Rh and Ir, derived from measurements, the mean absolute error was 0.33 eV (29% of the mean size) in rev-vdW-DF2, 0.49 (43%) in r²SCAN+rVV10, 0.33 (29%) in optB88-vdW and 0.29 (25%) in RPBE. In rev-vdW-DF2, all of them were too strong. RPBE's error is mostly that of NH₃ and two alkanes, which it binds too weakly or not at all. In rev-vdW-DF2, 7 differences between them of over 0.2 eV (0.61 on average) were 25% off, and 100% had the right sign. So rev-vdW-DF2 missed our pass mark (0.2 eV and 25%, with differences under 50% off and 85% right in sign). Trends between faces are barely tested. No measured case had a halogen, a precursor or a large ligand, or was on Mo or a compound.", "In all 26 whole reactions that were checked against tabulated enthalpies (of metal halides, carbonyls and RuO₄), all four methods put the way from the gaseous precursor to the film too far uphill, by a mean 1.6 to 1.9 eV a molecule (47% to 57% of the mean size). Their spread doesn't show this error, and how it's shared among the steps is unknown.", "That check is of clean faces. Among spectators only two values were checked, water's binding among O on Ru and CO's barrier to burning among O on Rh (with 0.44 of a layer, against the measured 0.5), and the mean absolute error was 0.18 eV (20% of the mean size) in rev-vdW-DF2, 0.33 (37%) in r²SCAN+rVV10, 0.18 (21%) in optB88-vdW and 0.27 (30%) in RPBE. These are too few for a pass.", "A lower arrangement may exist. A fragment that is no step's reactant has seldom had such a start.", "Of 161 random states and tops on covered faces, a search twice as long from another seed found one lower by over 0.1 eV for 29 (18%), by 1.12 eV at most, and only a higher one for 25. It found one for 1 of the 2 that had none.", "In 14 random cases with no spin in the narrower cells, VASP's r²SCAN+rVV10 gave the saddles' heights over their two ends within 0.008 eV of this program's on average (1.0% of their mean size), and 0.04 eV at worst."], "search": "The learned potential PET-MAD relaxed 56 starts, and then 48 changes to the lowest. The starts brought the free molecule down onto the layer or into a hole in it, or took its poses from the clean face, so a lower form may lie behind a barrier. Some were set aside, as one of the slab's atoms left its site (1 start). Another learned potential relaxed the lowest again. DFT relaxed 5 of the proposed structures.", "reaction": "Ni(acac)2(g) → Ni(acac)2*", "its_energy_eV": {"covered": {"rev-vdW-DF2": -0.9, "r²SCAN+rVV10": -1.3, "optB88-vdW": -1.34, "RPBE": 2.23, "range": "3.57 eV, 247% of their mean size (0.44 eV without RPBE)", "signs": "differ, but only by RPBE's"}, "clean": {"rev-vdW-DF2": -2.47, "r²SCAN+rVV10": -2.86, "optB88-vdW": -2.65, "RPBE": -0.01}}, "rise_from_the_clean_face_eV": {"rev-vdW-DF2": 1.57, "r²SCAN+rVV10": 1.56, "optB88-vdW": 1.31, "RPBE": 2.24, "range": "0.93 eV, 56% of their mean size (0.26 eV without RPBE)", "signs": "agree"}, "in_rev-vdW-DF2": {"bonded": "O to 1 Si (×2); C to 1 Si", "bonded_on_the_clean_face": "Ni to 1 Si; C to 1 Si; O to 1 Si (×2)", "bonds_to_the_slab_Å": {"O7–Si(s)": [1.75], "C10–Si(s)": [2.08], "O15–Si(s)": [1.76]}, "own_bonds_Å": {"C2–C6": 1.49, "Ni1–O7": 1.98, "C6–O7": 1.4, "C6–C8": 1.35, "C8–C10": 1.48, "C10–C11": 1.52, "Ni1–O15": 2.02, "C10–O15": 1.47, "C16–C20": 1.51, "Ni1–O21": 1.87, "C20–O21": 1.28, "C20–C22": 1.4, "C22–C24": 1.4, "C24–C25": 1.51, "Ni1–O29": 1.85, "C24–O29": 1.28}, "bader_charge_e": -1.71, "bader_charges_e": {"Ni1": 0.93, "C2": 0.04, "C6": 0.41, "O7": -1.31, "C8": -0.02, "C10": -0.02, "C11": 0.02, "O15": -1.26, "C16": 0.01, "C20": 0.74, "O21": -1.08, "C22": -0.06, "C24": 0.74, "C25": 0.02, "O29": -1.08}, "work_function_eV": {"the_layer_alone": 3.89, "with_it": 3.44}, "moment_of_the_cell_μB": 0.47, "to_the_nearest_spectators_Å": ["H13–H(l) 2.09", "H26–H(l) 2.14", "H26–H(l) 2.23"], "structure_Å": "Ni1 0.00 0.00 2.31; C2 -3.76 0.06 2.99; H3 -4.40 -0.54 2.33; H4 -3.35 -0.62 3.76; H5 -4.37 0.83 3.48; C6 -2.64 0.68 2.22; O7 -1.82 -0.25 1.56; C8 -2.32 1.98 2.23; H9 -3.00 2.64 2.77; C10 -1.17 2.68 1.61; C11 -0.70 3.83 2.50; H12 0.08 4.42 2.00; H13 -1.53 4.51 2.72; H14 -0.30 3.42 3.44; O15 -0.01 1.81 1.39; C16 -0.21 -3.00 5.19; H17 -1.20 -3.30 4.83; H18 0.45 -3.88 5.18; H19 -0.30 -2.66 6.23; C20 0.36 -1.90 4.33; O21 -0.37 -1.51 3.35; C22 1.60 -1.36 4.66; H23 2.14 -1.80 5.50; C24 2.16 -0.23 4.04; C25 3.45 0.34 4.56; H26 4.10 0.61 3.72; H27 3.24 1.26 5.14; H28 3.97 -0.37 5.22; O29 1.63 0.42 3.07; Si(s) -1.79 -0.58 -0.15; Si(s) -1.82 3.27 -0.28; Si(s) 0.65 1.57 -0.21; H(l) -3.48 4.80 3.44; H(l) 5.06 2.51 3.56; H(l) 4.36 -1.10 2.32"}, "doubts": ["Some of these results are doubtful; see the notes after them."], "notes_on_the_results": {"doubts": ["In rev-vdW-DF2 2 of 5 starts of Ni(acac)2* didn't stay as they were. The lowest of those became Ni(acac)* + acac*, 0.64 eV below the given state, which may be short-lived."]}, "run_times": ["a search for a fragment's layers with the learned potential PET-MAD (228 atoms): 10,190 s on 16 vCPUs (Intel Xeon).", "anneals by molecular dynamics, and relaxations with a learned potential, and not DFT (156 atoms): 132 s on one shared H100.", "relaxations with a learned potential, and not DFT, 2 runs (156 to 185 atoms): 3 to 4 s each on one shared H100.", "rev-vdW-DF2 relaxation of a slab in our DFT code, 10 runs (156 to 185 atoms): 321 to 2,545 s each on 16 vCPUs (AMD EPYC, Intel Xeon).", "rev-vdW-DF2 single point on a slab in our DFT code, with a search for lower electronic states, 4 runs (156 to 185 atoms): 67 to 1,581 s each on 16 vCPUs (AMD EPYC, Intel Xeon).", "a search for a fragment's poses with the learned potential PET-MAD (149 atoms): 3,573 s on 16 vCPUs (AMD EPYC).", "a search for a fragment's poses among spectators with the learned potential PET-MAD (185 atoms): 1,299 s on 16 vCPUs (AMD EPYC).", "r²SCAN+rVV10 single point on a slab in our DFT code, with a search for lower electronic states (156 atoms): 455 s on 16 vCPUs (Intel Xeon).", "optB88-vdW single point on a slab in our DFT code, with a search for lower electronic states (156 atoms): 155 s on 16 vCPUs (Intel Xeon).", "RPBE single point on a slab in our DFT code, with a search for lower electronic states (156 atoms): 107 s on 16 vCPUs (Intel Xeon).", "rev-vdW-DF2 single point on a slab in our DFT code, with a search for lower electronic states (185 atoms): 795 s on 32 vCPUs (Intel Xeon).", "rev-vdW-DF2 force constants of an adsorbate by finite differences in our DFT code, 5 runs (185 atoms): 1,767 to 7,712 s each on 16 vCPUs (AMD EPYC, Intel Xeon).", "r²SCAN+rVV10 single point on a slab in our DFT code, with a search for lower electronic states (185 atoms): 968 s on 32 vCPUs (AMD EPYC).", "optB88-vdW single point on a slab in our DFT code, with a search for lower electronic states (185 atoms): 465 s on 32 vCPUs (Intel Xeon).", "RPBE single point on a slab in our DFT code, with a search for lower electronic states (185 atoms): 269 s on 32 vCPUs (AMD EPYC)."]}